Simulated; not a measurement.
{"formula": "BaCuS2", "space_group": "P4/nmm", "property": "orbital make-up of the electronic states", "method": {"name": "r²SCAN, with Löwdin's projections of the states", "program": "our DFT code", "known_error": "In our tests on 61 crystals, our DFT code and VASP agreed within 0.05 eV on a centre and 1 point on a share nine times in ten, but another choice of orbitals often changes a share by 10 to 60% of itself, and typically moves a centre by 0.1 eV, or by 0.3 for an early metal's d and 0.7 for a metal's p."}, "notes": ["Our DFT code projects the states on free atoms' orbitals, made orthogonal by Löwdin's method, and our own script averages over energy, so counts and shares are approximate.", "A shell's centre is the mean energy of the middle 80% of its filled states, over all its element's atoms, and its marks are the means around their 10% and 90% points. Its count includes its share of the bonds, so a formally empty shell has one too.", "Energies are from the Fermi level, and states are counted down to −12 eV, or −17 for Ba 5p and S 3p. A shell may have gaps between its marks, so its centre is a mean and needn't be a level. Weight in a distant band can pull a mark far out, and the centre too.", "Densities of states are of both spins, and are converged to about 5%, except beside narrow peaks and in dips. Those at the Fermi level are averaged over about 0.1 eV, so beside a steep edge they take in its tail.", "The rest of the states lies in shells that aren't named, such as most elements' outer s, or in no orbital, as between the atoms. Most metals' empty p shells aren't projected on, so their neighbours' counts and shares take in part of that weight.", "The empty d shell of Ba is projected on for the shares, and not for the counts.", "The d shell of Ba is wide enough to take in part of the neighbours' states, so its weight at the Fermi level can be too high.", "These states are calculated without spin–orbit coupling, which would split Ba 5p."], "values": {"filled_shells": {"Ba 5p": {"electrons_per_atom": 6.0, "centre_eV": -12.29, "lower_mark_eV": -13.0, "upper_mark_eV": -11.2}, "Cu 3d": {"electrons_per_atom": 9.6, "centre_eV": -2.61, "lower_mark_eV": -4.1, "upper_mark_eV": -1.0}, "S 3p": {"electrons_per_atom": 5.1, "centre_eV": -2.47, "lower_mark_eV": -5.3, "upper_mark_eV": -0.6}}, "states_at_the_fermi_level_per_eV_per_atom": 0.42, "mean_states_per_eV_per_atom_in_ranges_from_the_fermi_level": {"−1.5 to 0 eV": 0.96, "−0.3 to 0 eV": 0.56, "0 to 0.3 eV": 0.32, "0 to 1.5 eV": 0.17}, "shares_at_the_fermi_level_percent": {"S 3p": 62, "Cu 3d": 31, "Ba 5d": 3, "the rest": 4}, "states_at_the_fermi_level_per_eV_per_atom_of_its_element": {"Ba 5d": 0.044, "Cu 3d": 0.52, "S 3p": 0.52}}, "structure": {"origin_choice": 2, "cell": {"a": 4.474, "c": 9.063}, "sites": [["Ba", "2c", 0.25, 0.25, 0.3047], ["Cu", "2c", 0.25, 0.25, 0.9072], ["S", "2a", 0.75, 0.25, 0], ["S", "2c", 0.25, 0.25, 0.6511]], "relaxed_in": "r²SCAN", "starting_structure": "a calculated one from the Materials Project"}, "ground_state": {"method": "r²SCAN", "program": "our DFT code", "energy_above_hull_meV_per_atom": 0, "magnetic_order": "none"}, "notes_on_the_results": {"notes": ["Within 1.5 eV of the Fermi level the density of states, per eV and atom and averaged over about 0.1 eV, is highest (1.58) at the lower end of that range. Unaveraged, it is under 0.002, as in a gap or a very light band, from about +1.33 to +1.68 eV."]}, "run_times": {"this_property": ["Our DFT code, r²SCAN single point with density of states, 2 runs (8 atoms, 256 k-points, 1,800-point k-mesh for the density of states): 16 to 27 s each on 16 vCPUs.", "Of these, the runs added for the analysis of the shells (methods run: r²SCAN) used 4.3 vCPU-minutes.", "Of these, the runs added for the analysis of the Fermi level (methods run: r²SCAN) used 7.2 vCPU-minutes.", "A calculation may also rest on runs that weren't added for it."]}}